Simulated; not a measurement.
{"formula": "BP", "crystal": "BP", "space_group": "F-43m", "property": "how much a point defect lowers the lattice thermal conductivity", "of": {"defect": "N between the atoms", "charge": 1, "unpaired_electrons": 0, "masses_amu": {"N": 14.0}, "1e20_per_cm3_as_percent_of_the_atoms": 0.12}, "series": ["Defects between the atoms in BP, at a charge of +1, as scatterers of heat", "N between the atoms in BP, at each charge, as a scatterer of heat", "N between the atoms in different crystals, at a charge of +1, as a scatterer of heat"], "method": {"programs": "VASP 6.6.1 for the forces, phono3py 4.13 for three-phonon scattering and the Boltzmann equation, FourPhonon 1.3 for four-phonon scattering, and our own scripts for the sum over the three lowest branches, isotope scattering (by Tamura's formula), relaxations, force constants and T-matrix", "steps": ["The defect's spin and starting structure were taken from a separate search of ours in VASP, among several structures. By that search's energies in r²SCAN, set against HSE06's band edges, this is its stable charge for Fermi levels from 0 to 1.18 eV above the valence-band top, in a gap of 1.96 eV.", "It was relaxed in r²SCAN in supercells of 64 and 216 sites, and from r²SCAN's structure in HSE06 and in PBEsol in 64, each at that method's own lattice constants, in a uniform background charge. Since one k-point can distort a defect in the small supercell, r²SCAN relaxed it there with 4 symmetric ones, and the force that one alone then leaves was taken out of the other two methods' relaxations. Its distances and stretching constants are given for the large supercell in r²SCAN, and for the small one in the other two.", "In each of those, force constants were calculated for the guest and its first neighbours, and for any far-moved or spin-bearing atoms and their neighbours, by moves of ±0.02 Å, with symmetry used for equivalent atoms. In r²SCAN's small supercell that was done for the nearest 16 atoms, out to about the second neighbours, and every method takes the outer ones' part from there. HSE06 and PBEsol take the change from the small supercell to the large one from r²SCAN. Further out, to about 9 Å, the change in the force constants comes from the defect's strain and the pure crystal's third-order constants.", "Each phonon's rate of scattering is the T-matrix's, which holds to all orders for one defect in an endless crystal (after Mingo and others, 2010). It's averaged over the defect's orientations, multiplied by the concentration, and added to the phonon's other rates. A rate that is given for a frequency is a weighted mean over the phonons within about 12% of it, each scaled to it as the fourth power (or within about 20% and as the square, for the pure crystal's). So near a sharp resonance it can be far from the rate at that very frequency. Mass and bonds interfere, so their separate parts don't add up to the whole. A resonance here is a frequency at which one scattering channel's phase shift rises through an odd multiple of π/2, where that channel scatters as strongly as it can. It may be sharp or very broad, and is counted only if the shift goes on by at least 0.1π before it falls back. The shifts are found with the crystal's spectrum smoothed over about 0.2% of its highest frequency, so a resonance that needs a sharper feature of that spectrum, such as a flat band's edge, isn't counted. In 200 tests on coarser grids of frequencies and wavevectors, 96% gave the same result within 3%. In the others the lowest resonance moved by up to 60%, or was found on only one grid.", "The pure crystal was relaxed in each method, at 0 K and with no thermal expansion. HSE06's was relaxed in r²SCAN with the hybrid's change in the forces and stress added, as found in a supercell of 64 atoms.", "Its harmonic force constants come from moving each atom by ±0.02 Å, in r²SCAN in a supercell of 216 atoms. HSE06's and PBEsol's are those, plus the method's own difference from r²SCAN in 64 atoms. Each supercell has one k-point, away from Γ, and a cutoff of 420 eV. The dipoles' long-range part has VASP's Born charges in PBEsol, and the electronic permittivity in r²SCAN from our DFT code.", "Its third- and fourth-order constants were fitted to the forces in small, randomly shaken supercells, in r²SCAN and in PBEsol. HSE06 has no fit of its own. It takes r²SCAN's, with the third order multiplied by 1.04, the ratio of the two methods' cubic forces in one shaken supercell.", "The conductivity is the lattice's alone, with three-phonon, four-phonon and natural isotope scattering, and is a mean over directions unless one is named. Relaxation times were summed over a mesh of 29,791 wavevectors, except in the three lowest branches, which our own script summed over 6,000 distinct ones that crowd towards Γ. There the three- and four-phonon rates are interpolated, with the three-phonon ones near Γ calculated on meshes two and four times as fine. For longer waves than were calculated, both are taken to fall as the square of the frequency. What the full solution of the Boltzmann equation adds to the relaxation times' result was taken from a mesh of 9,261 wavevectors, and the tunnelling between branches was added."], "known_error": "This method missed our pass mark against measurements at 300 K. For 11 impurities that give few free carriers, r²SCAN's added thermal resistivity is typically off by a factor of 1.6, either way, where the mark was 1.5. The worst three are off by 2.5 to 3, and the conductivity itself typically by 22%. Of 21 pairs of their samples that differ clearly, 15 are in the right order. A twelfth impurity gave no result. No interstitial is in that check. It's much worse for dopants that give free carriers. For five in Si, 3C-SiC and GaN, the measured added resistivity is typically four times r²SCAN's, and can be far more, probably because the carriers' own scattering is left out. So these values aren't those of a crystal with that many free carriers. The change in the force constants is cut off beyond the nearest atoms, in every method alike. Against r²SCAN's own forces for a frozen sound wave, on ten dopants, that put the bonds' part of the scattering off by about 10% in the middle of the acoustic band, and by a typical factor of 1.5 (2.7 at worst) at the lowest frequencies tested, either way. Against published calculations of 12 defects, r²SCAN's added resistivity is within 40% for nine. For three shallow dopants it's about two to four times smaller than theirs, which we haven't explained."}, "results": {"r²SCAN": {"mean_conductivity_at_300_K_without_free_carriers_W_per_m_K": {"pure": 452, "1e17 per cm³": 450, "1e18 per cm³": 434, "1e19 per cm³": 346, "1e20 per cm³": 175, "1e21 per cm³": 65.5}, "defects_per_cm3_that_lower_it_by": {"a tenth": 3e+18, "half": 5e+19}, "with_1e20_defects_per_cm3": {"fall_at_300_K_percent": 61, "added_thermal_resistivity_at_300_K_m_K_per_kW": 3.5, "conductivity_at_300_K_with_part_of_the_scattering_W_per_m_K": {"the change of the bonds alone, as if the guest had no mass": 191}, "other_conductivities_W_per_m_K": {"at 200 K": {"pure": 903, "with_defects": 286}, "at 400 K": {"pure": 297, "with_defects": 132}, "at 600 K": {"pure": 177, "with_defects": 94.2}, "with boundaries that limit free paths to 20 nm, at 300 K": {"pure": 34.1, "with_defects": 26.5}, "with boundaries that limit free paths to 100 nm, at 300 K": {"pure": 105, "with_defects": 58.0}, "with boundaries that limit free paths to 1000 nm, at 300 K": {"pure": 272, "with_defects": 102}}, "below_which_half_of_the_heat_is_carried_by_relaxation_times_at_300_K": {"frequency_THz": {"pure": 5.7}, "free_path_nm": {"pure": 540}}, "mean_scattering_rates_of_phonons_at_300_K_per_ns": {"1.5 THz": {"by_the_defects": 0.13, "by_their_bonds_alone": 0.12, "in_the_pure_crystal": 2.3}, "2 THz": {"by_the_defects": 0.44, "by_their_bonds_alone": 0.4, "in_the_pure_crystal": 4.8}, "3 THz": {"by_the_defects": 2.9, "by_their_bonds_alone": 2.5, "in_the_pure_crystal": 7.2}, "4 THz": {"by_the_defects": 15, "by_their_bonds_alone": 12, "in_the_pure_crystal": 6.8}, "6 THz": {"by_the_defects": 170, "by_their_bonds_alone": 110, "in_the_pure_crystal": 15}, "8 THz": {"by_the_defects": 110, "by_their_bonds_alone": 91, "in_the_pure_crystal": 36}}}, "lowest_resonance": {"frequency_THz": 6.2}, "the_guest's_neighbours": [{"to": "1 B", "distance_Å": 1.41, "stretching_constant_eV_per_Å2": 31.2}, {"to": "2 P", "distance_Å": 1.7, "stretching_constant_eV_per_Å2": 15.2}], "principal_stiffnesses_against_moving_that_atom_alone_eV_per_Å2": {"N": [5.2, 34.1, 47.6]}}, "HSE06": {"mean_conductivity_at_300_K_without_free_carriers_W_per_m_K": {"pure": 513, "1e17 per cm³": 510, "1e18 per cm³": 489, "1e19 per cm³": 377, "1e20 per cm³": 185, "1e21 per cm³": 68.7}, "defects_per_cm3_that_lower_it_by": {"a tenth": 2.4e+18, "half": 4.1e+19}, "with_1e20_defects_per_cm3": {"fall_at_300_K_percent": 64, "added_thermal_resistivity_at_300_K_m_K_per_kW": 3.5, "conductivity_at_300_K_with_part_of_the_scattering_W_per_m_K": {"the change of the bonds alone, as if the guest had no mass": 201}, "other_conductivities_W_per_m_K": {"at 200 K": {"pure": 1010, "with_defects": 301}, "at 400 K": {"pure": 339, "with_defects": 140}, "at 600 K": {"pure": 202, "with_defects": 99.7}, "with boundaries that limit free paths to 20 nm, at 300 K": {"pure": 35.3, "with_defects": 27.3}, "with boundaries that limit free paths to 100 nm, at 300 K": {"pure": 112, "with_defects": 60.3}, "with boundaries that limit free paths to 1000 nm, at 300 K": {"pure": 305, "with_defects": 106}}, "below_which_half_of_the_heat_is_carried_by_relaxation_times_at_300_K": {"frequency_THz": {"pure": 5.9}, "free_path_nm": {"pure": 550}}, "mean_scattering_rates_of_phonons_at_300_K_per_ns": {"1.5 THz": {"by_the_defects": 0.14, "by_their_bonds_alone": 0.13, "in_the_pure_crystal": 2.2}, "2 THz": {"by_the_defects": 0.47, "by_their_bonds_alone": 0.43, "in_the_pure_crystal": 4.2}, "3 THz": {"by_the_defects": 3.2, "by_their_bonds_alone": 2.8, "in_the_pure_crystal": 6.2}, "4 THz": {"by_the_defects": 17, "by_their_bonds_alone": 13, "in_the_pure_crystal": 6.6}, "6 THz": {"by_the_defects": 180, "by_their_bonds_alone": 120, "in_the_pure_crystal": 12}, "8 THz": {"by_the_defects": 110, "by_their_bonds_alone": 92, "in_the_pure_crystal": 32}}}, "lowest_resonance": {"frequency_THz": 6.1}, "the_guest's_neighbours": [{"to": "1 B", "distance_Å": 1.4, "stretching_constant_eV_per_Å2": 32.9}, {"to": "2 P", "distance_Å": 1.69, "stretching_constant_eV_per_Å2": 16.9}], "principal_stiffnesses_against_moving_that_atom_alone_eV_per_Å2": {"N": [5.2, 36.4, 49.3]}}, "PBEsol": {"mean_conductivity_at_300_K_without_free_carriers_W_per_m_K": {"pure": 475, "1e17 per cm³": 472, "1e18 per cm³": 448, "1e19 per cm³": 336, "1e20 per cm³": 163, "1e21 per cm³": 59.7}, "defects_per_cm3_that_lower_it_by": {"a tenth": 2e+18, "half": 3.6e+19}, "with_1e20_defects_per_cm3": {"fall_at_300_K_percent": 66, "added_thermal_resistivity_at_300_K_m_K_per_kW": 4.0, "conductivity_at_300_K_with_part_of_the_scattering_W_per_m_K": {"the change of the bonds alone, as if the guest had no mass": 175}, "other_conductivities_W_per_m_K": {"at 200 K": {"pure": 938, "with_defects": 264}, "at 400 K": {"pure": 314, "with_defects": 123}, "at 600 K": {"pure": 187, "with_defects": 87.6}, "with boundaries that limit free paths to 20 nm, at 300 K": {"pure": 33.5, "with_defects": 25.9}, "with boundaries that limit free paths to 100 nm, at 300 K": {"pure": 104, "with_defects": 55.6}, "with boundaries that limit free paths to 1000 nm, at 300 K": {"pure": 280, "with_defects": 94.0}}, "below_which_half_of_the_heat_is_carried_by_relaxation_times_at_300_K": {"frequency_THz": {"pure": 5.5}, "free_path_nm": {"pure": 600}}, "mean_scattering_rates_of_phonons_at_300_K_per_ns": {"1.5 THz": {"by_the_defects": 0.21, "by_their_bonds_alone": 0.19, "in_the_pure_crystal": 2.5}, "2 THz": {"by_the_defects": 0.73, "by_their_bonds_alone": 0.68, "in_the_pure_crystal": 4.5}, "3 THz": {"by_the_defects": 5.4, "by_their_bonds_alone": 4.8, "in_the_pure_crystal": 5.9}, "4 THz": {"by_the_defects": 35, "by_their_bonds_alone": 26, "in_the_pure_crystal": 6.4}, "6 THz": {"by_the_defects": 160, "by_their_bonds_alone": 140, "in_the_pure_crystal": 13}, "8 THz": {"by_the_defects": 100, "by_their_bonds_alone": 90, "in_the_pure_crystal": 41}}}, "lowest_resonance": {"frequency_THz": 5.4}, "the_guest's_neighbours": [{"to": "1 B", "distance_Å": 1.41, "stretching_constant_eV_per_Å2": 31.2}, {"to": "2 P", "distance_Å": 1.7, "stretching_constant_eV_per_Å2": 15.5}], "principal_stiffnesses_against_moving_that_atom_alone_eV_per_Å2": {"N": [4.1, 33.6, 45.7]}}}, "agreement": "At 300 K, 1e20 of these defects per cm³ lower the mean conductivity by 61% in r²SCAN, 64% in HSE06 and 66% in PBEsol. So the methods agree closely on the added resistivity, whose largest value is 1.17 times the smallest. The lowest resonance is at 6.2 THz in r²SCAN, 6.1 THz in HSE06 and 5.4 THz in PBEsol.", "structure": {"host": {"cell_in_Å": {"r²SCAN": {"a": 4.532}, "HSE06": {"a": 4.516}, "PBEsol": {"a": 4.521}}, "sites_in_r²SCAN": [["B", "4a", 0.0, 0.0, 0.0], ["P", "4c", 0.25, 0.25, 0.25]], "starting_structure": "a measured one from the Crystallography Open Database"}, "the_guest's_place_in_r²SCAN_as_fractions_of_the_cell": [0.501, 0.001, 0.679], "nearby_atoms_in_r²SCAN_in_Å_from_the_guest_with_x_along_a_and_y_in_the_plane_of_a_and_b": [["N", 0.0, 0.0, 0.0], ["B", -0.01, -0.01, -1.41], ["P", 1.13, 1.13, 0.57], ["P", -1.13, -1.13, 0.56], ["P", -1.22, 1.2, -2.16], ["P", 1.2, -1.22, -2.16], ["B", -2.32, 0.01, 1.54], ["B", -0.02, 2.31, 1.55], ["B", 0.01, -2.32, 1.54], ["B", 2.31, -0.02, 1.55], ["P", -1.15, 1.14, 2.65], ["P", 1.14, -1.15, 2.65], ["B", 2.18, 2.18, -0.8], ["B", -2.19, -2.19, -0.81], ["B", -2.25, 2.24, -0.82], ["B", 2.24, -2.25, -0.82]]}, "notes": {"on all the methods": ["These values are for this defect alone, spread at random, with no clusters or precipitates. The higher concentrations may be far more than the crystal can dissolve.", "A charged defect comes with free carriers or with other defects that balance its charge, and their own scattering is left out, as is any heat that carriers conduct. For a shallow dopant, the free carriers can scatter more than the dopant does.", "Spin–orbit coupling is left out.", "In r²SCAN, the added resistivity at 1e20 per cm³ changes by 0.19% without the finest mesh of wavevectors, by relaxation times, and by under 0.1% if the second neighbours' own force constants come from the strain alone.", "In the small supercell, one k-point leaves a force of up to 0.42 eV/Å in r²SCAN on the structure that was relaxed with several. So the defect feels its periodic images strongly there, and the other methods' differences from r²SCAN are less sure.", "The pure crystal's own force constants and scattering rates were calculated once beforehand, in 77 core-hours, which the runs below leave out.", "VASP prints its BRMIX warning once in a charged cell's first, rough run, since that starts from neutral atoms' density. That one is harmless."]}, "run_times": ["r²SCAN relaxation in VASP (65 atoms): 208 s on 32 vCPUs (AMD EPYC).", "r²SCAN relaxation in VASP, 2 runs (65 to 217 atoms): 40 to 921 s each on 16 vCPUs (AMD EPYC, Intel Xeon).", "r²SCAN force constants in VASP, 5 runs (65 to 217 atoms): 880 to 1,408 s each on 16 vCPUs (AMD EPYC, Intel Xeon).", "the change in the force constants, and the supercell's stability, 4 runs: 1 to 2 s each on 4 vCPUs (AMD EPYC, Intel Xeon).", "the T-matrix, and the Boltzmann equation in phono3py, 3 runs: 249 to 306 s each on 16 vCPUs (AMD EPYC, Intel Xeon).", "the scattering's phase shifts, for any resonances, 3 runs: 79 to 90 s each on 16 vCPUs (AMD EPYC).", "HSE06 relaxation in VASP (65 atoms): 136 s on 16 vCPUs (AMD EPYC).", "HSE06 force constants in VASP (65 atoms): 1,170 s on 16 vCPUs (AMD EPYC).", "PBEsol relaxation in VASP (65 atoms): 52 s on 16 vCPUs (AMD EPYC).", "PBEsol force constants in VASP (65 atoms): 213 s on 16 vCPUs (AMD EPYC)."]}